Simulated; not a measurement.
{"property": "migration barrier of a dopant or an impurity", "host": "BN", "host_structure": "hexagonal", "guest": "Na", "defect": "interstitial Na", "charge": 1, "unpaired_electrons": 0, "choice_of_charge": "Only this charge was tried. It needn't be the stable one at a given Fermi level.", "definition": "The highest point of the lowest path that was found on which the guest can travel without end in at least one direction, counted from the defect's lowest form (a form is a relaxed local minimum), at a fixed charge and spin. As for diffusion in equilibrium, the path needn't pass through that form, though a guest that starts there has to get out of it first. The guest may take a host atom's site while that atom stays beside it (within 3.3 Å for the lowest form, unless the path has a lower one, and about 4.7 Å on the way, or 0.3 Å more in the larger cell). It leaves out the energy to form the defect, and any trapping at others.", "method": "Plane-wave PAW DFT in our DFT code, on the host's measured lattice (Wyckoff, Crystal Structures, volume 1, 1963), with the supercell fixed and all atoms free, but for one far atom in each layer, whose two coordinates along the layer were fixed to keep the layers in register. Forms were relaxed from many starts and joined by climbing-image elastic bands, in r²SCAN at 420 eV, in 128 sites with one mean-value k-point. The search then went on from its low forms and hops in 432 sites with the Γ point. In all it took 36 relaxations and 15 bands in r²SCAN. r²SCAN's barrier is from single points on the deciding structures, at 520 eV with one mean-value k-point. HSE06's adds to each of those the change from r²SCAN to HSE06 in the 128-site cell, where both relaxed the forms and the bands. HSE06 had no search of its own. The barrier has no spin polarisation. Single points at 420 eV, with the searches' k-points, then tested the lowest form and the highest saddle against r²SCAN's triplet and, if that lay under 2.5 eV above, against a start with opposite spins. Warnings about magnetism can come from those. A charged cell has a uniform background, and no correction, which would nearly cancel in a barrier. There is no zero-point, thermal, spin–orbit or added dispersion term.", "known_errors": "Against measured barriers of interstitials, r²SCAN missed 13 in covalent semiconductors, mostly silicon, by 0.11 eV on average (at worst 0.75 too low); 5 of H, Li and He in TiO₂, SnO₂ and In₂O₃ by 0.42 eV on average (at worst 1.15 too low); and 10 loosely measured ones, most in nitrides, by 0.43 eV on average (at worst 1.15 too low). HSE06 did about as well. None was of a halogen or in HfO₂, ZrO₂ or Al₂O₃, and a measured barrier can include trapping or be along a harder direction. The search can miss a lower form or path. A second one, with other random starts and twice the effort, moved 3 of 97 barriers by over 0.1 eV. VASP, on the same structures, came within 0.02 eV of 18 r²SCAN barriers of closed-shell defects in hosts with a gap, on average, and 0.11 at worst.", "migration_barrier_eV": {"r2SCAN": 0.36, "HSE06": 0.37}, "r2SCAN_barrier_is_for_travel": "within the (0 0 1) plane", "directions": {"about": "These are r²SCAN's as relaxed, and those by extent count from form A. Directions and planes are in the conventional cell, and stand for their equivalents, which together may span more dimensions than one path does. All but the lowest had a lighter search, and so are upper bounds.", "r2SCAN_barriers_by_extent_of_travel_eV": {"within the (0 0 1) plane": 0.36}}, "path": {"about": "Structures and energies here are r²SCAN's as relaxed, before the final single points, and energies count from form A. A letter stands for all of a form's copies by symmetry, and a hop may be taken either way. Up to five of the lowest forms are listed, with those on the path. Other atoms than those named may lie well off their sites.", "forms": {"A": {"r2SCAN_energy_eV": 0.0, "is": "Na between the sites. Nearest to the guest are 6 N at 2.45 Å and at least 6 B at 2.50 to 2.51 Å."}}, "hops": [{"hop": 1, "between": ["A", "A"], "largest_moves": "Na by 2.5 Å", "r2SCAN_energies_along_it_eV": [0.0, 0.15, 0.36, 0.23, 0.06, 0.0], "is_the_highest": true}], "a_sequence_of_hops_that_repeats": [1], "at_the_highest_saddle": "Nearest to the guest are 2 N at 2.27 to 2.28 Å, 2 B at 2.30 to 2.32 Å, 4 N at 2.74 to 2.77 Å and at least 4 B at 2.79 to 2.81 Å."}, "r2SCAN_as_relaxed_by_sites_in_the_supercell_eV": {"128": 0.38, "432": 0.36, "128, for the larger cell's form and saddle": 0.38}, "structures": {"about": "The cells are the host's measured ones. The atoms are those within 4.5 Å of the guest, in Å from it, as r²SCAN relaxed them. The saddle needn't lie beside the lowest form.", "space_group": "P6_3/mmc (194)", "conventional_cell_ang": [[2.504, 0.0, 0.0], [-1.252, 2.169, 0.0], [0.0, 0.0, 6.661]], "supercell_ang": [[15.024, 0.0, 0.0], [-7.512, 13.011, 0.0], [0.0, 0.0, 19.983]], "lowest_form": ["Na 0.00 0.00 0.00", "N -1.25 -0.72 1.98", "N 0.00 1.45 1.98", "N -1.25 0.72 -1.98", "N 1.26 -0.72 1.98", "N 0.00 -1.45 -1.98", "N 1.26 0.72 -1.98", "B -1.27 0.73 2.03", "B -1.27 -0.73 -2.03", "B 0.00 -1.47 2.03", "B 0.00 1.47 -2.03", "B 1.27 0.73 2.03", "B 1.27 -0.73 -2.03", "B -2.51 -1.45 1.86", "B -2.51 1.45 -1.86", "B 0.00 2.90 1.86", "B 0.00 -2.90 -1.86", "B 2.52 -1.45 1.86", "B 2.52 1.45 -1.86", "N -2.50 1.45 1.89", "N -2.50 -1.45 -1.89", "N 0.00 2.89 -1.89", "N 0.00 -2.90 1.89", "N 2.51 1.45 1.89", "N 2.51 -1.45 -1.89", "N -3.75 -0.72 1.79", "N -3.75 0.72 -1.79", "N -1.25 3.61 1.79", "N -2.50 2.89 -1.79", "N -2.50 -2.89 1.79", "N 1.25 3.61 1.79", "N -1.25 -3.61 -1.79", "N 2.51 -2.89 1.79", "N 2.51 2.89 -1.79", "N 3.76 -0.72 1.79", "N 1.25 -3.61 -1.79", "N 3.76 0.72 -1.79", "B -3.76 0.72 1.81", "B -2.50 2.90 1.81", "B -3.76 -0.72 -1.81", "B -1.25 3.62 -1.81", "B -1.25 -3.62 1.80", "B -2.50 -2.90 -1.81", "B 2.51 2.90 1.80", "B 1.26 3.62 -1.81", "B 1.26 -3.62 1.80", "B 3.77 0.72 1.80", "B 2.51 -2.90 -1.81", "B 3.77 -0.72 -1.81"], "highest_saddle": ["Na 0.00 0.00 0.00", "N 0.00 0.71 -2.16", "N 0.00 -0.76 2.15", "B 0.00 0.71 2.19", "B 0.00 -0.76 -2.19", "N -1.25 1.41 1.99", "N 1.25 1.41 1.99", "N 1.25 -1.47 -1.99", "N -1.25 -1.47 -1.99", "B 1.26 1.44 -2.03", "B -1.26 1.44 -2.03", "B -1.26 -1.49 2.02", "B 1.26 -1.49 2.02", "N -2.50 0.70 -1.91", "N 2.50 0.70 -1.91", "N -2.50 -0.75 1.91", "N 2.50 -0.75 1.90", "B -2.51 0.69 1.92", "B 2.51 0.69 1.92", "B -2.51 -0.74 -1.92", "B 2.51 -0.74 -1.92", "B -1.25 2.87 1.86", "B 1.25 2.87 1.86", "N 1.25 2.87 -1.89", "N -1.25 2.87 -1.89", "B 1.25 -2.92 -1.86", "B -1.25 -2.92 -1.86", "N -1.25 -2.92 1.88", "N 1.25 -2.92 1.88", "N 0.00 3.58 1.81", "B 0.00 3.60 -1.85", "N 0.00 -3.63 -1.81", "B 0.00 -3.65 1.85", "N -3.75 1.41 1.78", "N 3.75 1.41 1.78", "B -3.76 1.43 -1.79", "B 3.76 1.43 -1.79", "N -3.75 -1.47 -1.79", "N 3.75 -1.47 -1.79", "B -3.76 -1.48 1.79", "B 3.76 -1.48 1.79"]}, "warnings_in_any_run_including_those_set_aside": {"cutoff_below_recommended": "The cutoff of 420 eV is below the recommended 500 eV.", "lost_moment": "An atom or the cell lost its initial magnetic moment."}, "run_times": ["a first look at one charge, with several r²SCAN relaxations side by side, in our DFT code (129 atoms): 98 s on 16 vCPUs (AMD EPYC).", "a stretch of the search, which is many r²SCAN relaxations and elastic bands, in our DFT code, 2 runs (129 to 433 atoms): 955 to 1,434 s each on 16 vCPUs (AMD EPYC).", "r²SCAN single point, in our DFT code, 2 runs (129 atoms): 17 to 18 s each on 16 vCPUs (AMD EPYC).", "r²SCAN single point, at the higher cutoff and on the finer mesh, in our DFT code, 2 runs (433 atoms): 82 to 87 s each on 16 vCPUs (AMD EPYC).", "relaxations in r²SCAN and then in HSE06, in our DFT code (129 atoms): 63 s on 16 vCPUs (AMD EPYC).", "elastic bands in r²SCAN and then in HSE06, with their ends' relaxations, in our DFT code (129 atoms): 137 s on 16 vCPUs (AMD EPYC).", "HSE06 single point, in our DFT code (129 atoms): 32 s on 16 vCPUs (AMD EPYC).", "r²SCAN single points that test a closed shell against spin-polarised states, in our DFT code, 3 runs (129 to 433 atoms): 40 to 257 s each on 16 vCPUs (AMD EPYC)."]}